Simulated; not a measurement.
{"formula": "C12H16CdN2O10", "space_group": "P-1", "property": "effective masses", "method": {"name": "r²SCAN+rVV10 without spin–orbit coupling or phonons, as the bare bands' conductivity masses, averaged over each edge's carriers at 300 K", "program": "The DFT code and BoltzTraP2 26.3.1"}, "notes": ["A carrier's mass is the harmonic mean over directions.", "The distance to the next band is the least at one k-point, among the states within 0.1 eV of the edge.", "Values are capped at 50 mₑ. A heavier mass is only rough, and the interpolation's noise can make it far too light.", "Coordinates of k are in the reciprocal axes of the conventional cell.", "The remaining notes are on the crystal's structure and ground state.", "In a crystal of molecules, the gap in r²SCAN+rVV10 was typically 35 to 45% narrower than by G₀W₀ in our tests."], "structure": {"cell": {"a": 7.212, "b": 7.074, "c": 8.828, "alpha": 72.55, "beta": 66.47, "gamma": 62.5}, "sites": [["N", "2i", 0.0575, 0.8606, 0.2548], ["H", "2i", 0.1655, 0.6597, 0.6815], ["H", "2i", 0.2291, 0.2318, 1.0092], ["H", "2i", 0.2535, 0.1378, 0.6204], ["H", "2i", 0.2616, 0.5534, 1.0028], ["H", "2i", 0.3096, 0.2206, 0.8167], ["H", "2i", 0.3727, 0.8541, 0.1499], ["H", "2i", 0.3964, 0.6681, 0.8373], ["H", "2i", 0.5184, 0.7117, 0.518], ["Cd", "1a", 0, 0, 0], ["C", "2i", 0.0612, 0.2539, 0.4526], ["C", "2i", 0.0966, 0.1762, 0.6075], ["C", "2i", 0.1377, 0.7138, 0.5607], ["C", "2i", 0.2365, 0.3037, 0.3029], ["C", "2i", 0.2514, 0.823, 0.2647], ["C", "2i", 0.297, 0.7537, 0.4161], ["O", "2i", 0.2074, 0.3544, 0.1628], ["O", "2i", 0.2622, 0.1446, 0.9266], ["O", "2i", 0.2487, 0.6734, 0.9106], ["O", "2i", 0.4014, 0.2956, 0.3276], ["O", "2i", 0.4969, 0.7287, 0.4091]], "relaxed_in": "r²SCAN+rVV10", "starting_structure": "a measured one from the Crystallography Open Database"}, "values": {"electron_mass_mₑ": 6.9, "electron_masses_by_direction_mₑ": {"at 16° from b": 3.8, "at 21° from [1−11]": 8.1, "at 18° from [10−1]": 20}, "electron_density_of_states_mass_mₑ": 7.0, "effective_density_of_conduction_states_at_300_K_per_cm3": 4.6e+20, "conduction_bottom_at": "zone-boundary point k = (0, 0, 0.5)", "distance_to_the_next_conduction_band_eV": 0.39, "hole_mass_mₑ": 5.6, "hole_masses_by_direction_mₑ": {"at 14° from b": 2.3, "at 13° from a": 11, "normal to the ab plane": "over 50"}, "hole_density_of_states_mass_mₑ": 8.6, "effective_density_of_valence_states_at_300_K_per_cm3": 6.3e+20, "valence_top_at": "zone-boundary point k = (0.5, 0.5, 0)", "distance_to_the_next_valence_band_eV": 0.2}, "ground_state": {"method": "r²SCAN+rVV10", "program": "dft", "energy_above_hull_meV_per_atom": 151, "magnetic_order": "none"}, "notes_on_the_results": {"notes": ["Holes, whose edge lies at the zone-boundary point k = (0.5, 0.5, 0): 2.27 mₑ at 14° from b, 10.6 at 13° from a and 710 normal to the ab plane, with a harmonic mean of 5.59. Their density-of-states mass, with all bands and valleys, is 8.56 mₑ. At the edge's own wavevector, the next band lies 0.62 eV lower. Among the states within 0.1 eV of the edge, that vertical distance falls to about 0.20 eV.", "The remaining notes are on the crystal's structure and ground state.", "Its volume ends 6% smaller than in the measured structure from which it began. The calculation leaves out thermal and zero-point expansion."], "on_the_method": {"known_error": "We have no test on crystals of molecules or on bands as narrow as its electrons' and holes', whose masses depend strongly on the functional, and whose real carriers often hop as small polarons."}}, "run_times": {"this_property": ["r²SCAN+rVV10 single point with band energies, 4 runs (41 atoms, 36 k-points): from 23 s (bands at 85 k-points) to 41 s (bands at 311 k-points) on 16 vCPUs (Intel Xeon), summing to 2.2 min.", "BoltzTraP2, band interpolation and Boltzmann transport (41 atoms, 5 bands, 356 irreducible k-points): 5 s on 4 vCPUs (Intel Xeon).", "Together these used 36 vCPU-minutes."]}}